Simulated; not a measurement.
{"formula": "RbLuFeO3", "space_group": "Cmcm", "property": "magnetic ground state among collinear orders", "method": {"name": "r²SCAN+U (U = 2.5 eV on Fe)", "program": "dft", "known_error": "On oxides and halides with a U in our tests, it told rightly whether a magnet has a net moment or is an antiferromagnet in 158 of 184, missed measured ordered moments by 0.3 μB on average, and gave an order to 10 of 11 that really have none. Its competing phases and elements may have used any of our builds. Put on one zero, their energies agreed within 0.13 meV per atom in nine of ten, but about one magnetic run in fifty ended in another state."}, "notes": ["The moments are spins alone, and a site's is that within a sphere whose radius is about 0.4 of its atom's shortest bond.", "A label such as O2 counts that element's sites, in the structure's order.", "In our tests on oxides, the gap in r²SCAN with a U missed measured ones by 0.5 eV on average, and was about as often too wide as too narrow."], "caution": "Some of these results are doubtful; see the notes after them.", "values": {"magnetic_order": "antiferromagnetic", "kind_of_order_is_decided_in_this_method": true, "net_moment_μB_per_formula_unit": 0.0, "site_moments_μB": {"Fe": [3.2, -3.2], "O2": [0.06, -0.06]}, "list_of_orders": [{"order": "the ground state's order (spins opposed in all of the Fe–Fe pairs at 3.48 Å and all at 4.60 Å)", "energy_meV_per_magnetic_atom": -40}, {"order": "spins opposed in all of the Fe–Fe pairs at 3.48 Å and half at 4.60 Å", "energy_meV_per_magnetic_atom": -36}, {"order": "spins opposed in all of the Fe–Fe pairs at 3.48 Å and none at 4.60 Å", "energy_meV_per_magnetic_atom": -32}, {"order": "spins opposed in half of the Fe–Fe pairs at 3.48 Å and all at 4.60 Å", "energy_meV_per_magnetic_atom": -25}, {"order": "parallel spins", "energy_meV_per_magnetic_atom": 0}]}, "structure": {"cell": {"a": 3.475, "b": 12.858, "c": 8.977}, "sites": [["Rb", "4c", 0, 0.2699, 0.25], ["Lu", "4a", 0, 0, 0], ["Fe", "4c", 0, 0.5385, 0.25], ["O", "4c", 0, 0.9567, 0.25], ["O", "8f", 0, 0.3952, 0.5539]], "relaxed_in": "r²SCAN+U (U = 2.5 eV on Fe)", "starting_structure": "a calculated one from the Open Quantum Materials Database"}, "ground_state": {"method": "r²SCAN+U", "program": "dft", "energy_above_hull_meV_per_atom": 198}, "notes_on_the_results": {"notes": ["By their coarse meshes of k-points, the list's energies can be several meV off.", "Started from a learned potential's guess instead, DFT relaxes the crystal into another form, with space group Cmcm and 17.17 Å³ per atom, which is 61 meV per atom lower, and which the energy above the hull doesn't count. That form is antiferromagnetic, with moments of up to 3.13 μB within atomic spheres.", "The lowest calculated mixture of competing phases rests on the fitted energy of Fe, with which that metal's compounds are usually off by 0.1 eV for each of its atoms, and seldom by over 0.3. Alloys and other metal-rich compounds of Fe are left out in r²SCAN+U, and one of them might lower the mixture.", "Spins are opposed in all of the Fe–Fe pairs at 3.47 Å and in all at 4.60 Å. The spins form alternating (112) layers, 2.7 Å apart.", "This is the lowest state found from 12 collinear starts. The list's distances and energies, per Fe, are from rougher runs with fewer k-points, on the structure relaxed from parallel spins. With the two compared states relaxed and with the full k-points, this state lies 40 meV per Fe below parallel spins. The list leaves out further states, from −16.7 up.", "The electrons with a U may settle in several states, and this is the lowest that a search found in this cell."]}}